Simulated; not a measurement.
{"formula": "Ca6Ag5In", "space_group": "Cmmm", "property": "Bader charges", "method": {"name": "r²SCAN, with Bader's analysis of the density", "program": "our DFT code", "known_error": "In our tests on over 100 crystals, our DFT code's and VASP's mean charges of an element differed by 0.01 e in the median, and by about 0.3 e at most, in perchlorates, where our DFT code's match a calculation with all the electrons."}, "notes": ["A Bader charge is not an oxidation state: in a salt it's usually smaller, and in an alloy it also counts how the atoms share the space.", "Our own script averages the atoms' charges, and gives any maximum of the density on a bond between two like atoms of a non-metal or metalloid to those atoms.", "Electrons between the atoms, as in an electride, count as an atom's unless the density has a maximum there."], "values": {"mean_charges_e": {"Ca": 1.33, "Ag": -1.31, "In": -1.44}, "mean_basin_volumes_Å3": {"Ca": 15.2, "Ag": 35.4, "In": 39.2}}, "structure": {"cell": {"a": 5.259, "b": 15.754, "c": 7.428}, "sites": [["Ca", "4k", 0, 0, 0.2454], ["Ca", "8n", 0, 0.331, 0.2514], ["Ag", "2b", 0.5, 0, 0], ["Ag", "4i", 0, 0.167, 0], ["Ag", "4j", 0, 0.1599, 0.5], ["In", "2c", 0.5, 0, 0.5]], "relaxed_in": "r²SCAN", "starting_structure": "a calculated one from the Alexandria database"}, "ground_state": {"method": "r²SCAN", "program": "our DFT code", "energy_above_hull_meV_per_atom": 31, "magnetic_order": "none"}, "run_times": {"this_property": ["Our DFT code, r²SCAN single point with Bader charges (12 atoms, 320 k-points): 16 s on 16 vCPUs (AMD EPYC)."]}}